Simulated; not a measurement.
{"formula": "Ce2PdCuSb4", "space_group": "P-4m2", "property": "electric field gradients and quadrupole couplings", "method": {"name": "r²SCAN+rVV10", "program": "our DFT code", "known_error": "In our tests on 74 crystals, none a known magnet or with a U, 83 quadrupole couplings lay typically 10% from the measured ones, but small ones can be far off, and in four salts with nearly degenerate d orbitals Fe's Mössbauer splittings were mostly 1.6 to 3 times too large."}, "notes": ["The gradients are for atoms at rest. Vzz is the tensor's principal value of largest size. A coupling is the size of eQVzz/h, for the isotope's tabulated quadrupole moment Q (Stone, IAEA, INDC(NDS)-0833, 2021). A site's number counts its element's sites in the structure's order.", "Spin–orbit coupling is left out, which can move the gradients at and beside Ce and Sb. In our tests it moved some heavy elements' by next to nothing, and Bi's in Bi₂Se₃ by over half.", "The gradient at Pd is what is left of large parts that cancel. In our repeats of gradients over 0.3 × 10²¹ V/m² that passed our other checks, our DFT code's and VASP's sizes differed by over a quarter at 3 of 36 sites of Pd and 12 of 55 of Pt.", "The gradients are those of the magnetic state, whose order, uneven filling of the orbitals or slight distortion can give a site a gradient or an asymmetry that the structure's symmetry forbids. Where it makes a site's atoms differ, the largest is given. An NQR line leaves out the hyperfine field of that order, which would split it.", "The remaining notes are on the crystal's structure and ground state.", "r²SCAN leaves the 4f electron of trivalent Ce at the Fermi level, which can make an insulator a metal. A partly filled 4f shell has several states in r²SCAN, and a calculation can end in one that is up to 0.1 eV per atom above the lowest.", "r²SCAN+rVV10 can give a metal moments that are too large, or that the real one lacks, and can choose the wrong order."], "caution": "Some of these results are doubtful; see the notes after them.", "values": {"sites": {"Ce": {"Vzz_1e21_V_per_m2": null}, "Pd": {"Vzz_1e21_V_per_m2": 0.4, "asymmetry": 0.03, "isotope": "105Pd", "quadrupole_coupling_size_MHz": 6.4, "highest_NQR_line_MHz": 1.92}, "Cu": {"Vzz_1e21_V_per_m2": 0.82, "asymmetry": 0.02, "Vzz_axis": "along c", "isotope": "63Cu", "quadrupole_coupling_size_MHz": 4.34, "highest_NQR_line_MHz": 2.17}, "Sb1": {"Vzz_1e21_V_per_m2": -37.8, "asymmetry": 0.0, "isotope": "121Sb", "quadrupole_coupling_size_MHz": 496, "highest_NQR_line_MHz": 149}, "Sb2": {"Vzz_1e21_V_per_m2": -36.4, "asymmetry": 0.0, "isotope": "121Sb", "quadrupole_coupling_size_MHz": 477, "highest_NQR_line_MHz": 143}, "Sb3": {"Vzz_1e21_V_per_m2": 11.0, "asymmetry": 0.27, "isotope": "121Sb", "quadrupole_coupling_size_MHz": 144, "highest_NQR_line_MHz": 42.5}}}, "structure": {"cell": {"a": 4.376, "c": 10.022}, "sites": [["Ce", "2g", 0, 0.5, 0.2482], ["Pd", "1a", 0, 0, 0], ["Cu", "1b", 0.5, 0.5, 0], ["Sb", "1c", 0.5, 0.5, 0.5], ["Sb", "1d", 0, 0, 0.5], ["Sb", "2g", 0, 0.5, 0.8456]], "relaxed_in": "r²SCAN+rVV10", "starting_structure": "a calculated one from the Open Quantum Materials Database"}, "ground_state": {"method": "r²SCAN+rVV10", "program": "our DFT code", "energy_above_hull_meV_per_atom": 0, "magnetic_order": "antiferromagnetic"}, "notes_on_the_results": {"notes": ["In 10²¹ V/m², Vzz comes out as +0.47 (asymmetry 0.97) at Ce. That isn't given as a value, since the f shell may be partly filled, and this calculation can't be relied on for which of its orbitals are filled.", "By Löwdin's projections, Cu's d orbitals hold 9.76 electrons, and dxy + dx²−y² − (dxz + dyz)/2 − dz² is +0.02, with z along the axis of Vzz. These counts move charge from anions to cations, so they compare only between sites with like neighbours, and to about 0.03 electron. A positive imbalance makes Vzz more positive, but uneven p orbitals, which aren't counted, often outweigh it.", "At Pd, Sb1, Sb2 and Sb3, a coarser mesh of k-points may change the gradient by up to a quarter, or by 0.04 × 10²¹ V/m² where it is small.", "Where the asymmetry is near 1, Vzz's sign and axis say little."]}, "run_times": {"this_property": ["Our DFT code, r²SCAN+rVV10 single point with electric field gradients, 2 runs (16 atoms, spin-polarised): 4.7 min (240 k-points) and 6.7 min (540 k-points) on 16 vCPUs (Intel Xeon).", "Our DFT code, r²SCAN+rVV10 single point (16 atoms, 240 k-points, spin-polarised): 1.8 min on 16 vCPUs (AMD EPYC).", "Together these used 3.5 vCPU-hours."]}}